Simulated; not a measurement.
{"formula": "Sc3NbCo8", "space_group": "R3m", "property": "magnetic ground state among collinear orders", "method": {"name": "r²SCAN", "program": "dft", "known_error": "On metals of V to Ni other than oxides and halides in our tests, it told rightly whether a magnet has a net moment or is an antiferromagnet in 82 of 96, made strong magnets' net moments 14% too large on average, and gave moments to 13 of 22 that have no magnetic order. Its competing phases and elements may have used any of our builds. Put on one zero, their energies agreed within 0.13 meV per atom in nine of ten, but about one magnetic run in fifty ended in another state."}, "notes": ["The moments are spins alone, and a site's is that within a sphere whose radius is about 0.4 of its atom's shortest bond.", "A label such as Sc1 counts that element's sites, in the structure's order.", "Moments that are too large can reverse the polarisation's sign, as they do in iron.", "r²SCAN puts the magnetic metals Cr, Fe and Co too low in energy beside many of their compounds, so one that has been made can seem unstable, most of all where that element is among its competing phases.", "In our tests r²SCAN made most magnetic metals' net moments too large, a few by over half. A weak moment can be several times too large, and even a large one may not be real."], "caution": "Some of these results are doubtful; see the notes after them.", "values": {"magnetic_order": "ferrimagnetic", "kind_of_order_is_decided_in_this_method": true, "net_moment_μB_per_formula_unit": 8.34, "magnetisation_T": 0.6, "site_moments_μB": {"Sc1": -0.35, "Sc2": -0.41, "Sc3": -0.35, "Nb": -0.51, "Co1": 1.42, "Co2": 1.49, "Co3": 1.46, "Co4": 1.49}, "spin_polarisation_at_fermi_level_percent": -32, "list_of_orders": [{"order": "parallel spins on Co1, Co2, Co3 and Co4 with Nb opposed", "energy_meV_per_magnetic_atom": 0}, {"order": "spins opposed in none of the Co1–Co4 pairs at 2.40 Å, all of the Co1–Co3 pairs at 2.41 Å, none of the Co2–Co4 pairs at 2.44 Å and none of the Co2–Co3 pairs at 2.45 Å", "energy_meV_per_magnetic_atom": 12.9}, {"order": "spins opposed in all of the Co1–Co4 pairs at 2.40 Å, none of the Co1–Co3 pairs at 2.41 Å, none of the Co2–Co4 pairs at 2.44 Å and none of the Co2–Co3 pairs at 2.45 Å", "energy_meV_per_magnetic_atom": 33}]}, "structure": {"cell": {"a": 4.844, "c": 23.751}, "sites": [["Sc", "3a", 0, 0, 0], ["Sc", "3a", 0, 0, 0.1253], ["Sc", "3a", 0, 0, 0.4995], ["Nb", "3a", 0, 0, 0.6236], ["Co", "3a", 0, 0, 0.3126], ["Co", "3a", 0, 0, 0.812], ["Co", "9b", 0.1655, 0.8345, 0.8969], ["Co", "9b", 0.1675, 0.8325, 0.3943]], "relaxed_in": "r²SCAN", "starting_structure": "a calculated one from the Alexandria database"}, "ground_state": {"method": "r²SCAN", "program": "dft", "energy_above_hull_meV_per_atom": 30}, "notes_on_the_results": {"notes": ["By their coarse meshes of k-points, the list's energies can be several meV off.", "The polarisation is averaged over about 0.1 eV, and is negative since it favours the minority spin.", "This is the lowest state found from 20 collinear starts. The list's distances and energies, per Co, are from rougher runs with fewer k-points, on the structure relaxed from parallel spins. With the two compared states relaxed and with the full k-points, the best other state whose large spins aren't parallel lies 7.9 meV per Co higher. The best other state turns over less often than the simplest orders do, as with two layers up and two down, or unevenly, as with one spin in four. Against parallel spins, the lowest of the simplest lies at +38 meV per Co with the full k-points. The list leaves out further states, from +44 up."]}}